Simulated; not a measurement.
{"formula": "InGa3N4", "space_group": "P3m1", "property": "point defect", "of": {"defect": "interstitial H"}, "method": {"name": "HSE06 supercell at one k-point, with the atoms held where r²SCAN left them after a search in PBEsol, and corrected for its size", "program": "VASP 6.6.1, with our DFT code for the band gap and the permittivities, and pydefect 0.10.1 for the correction", "known_error": "Hydrogen's levels were 0.09 eV from measured ones on average in eight semiconductors."}, "notes": ["Charges from +1 to −1 were calculated, in a supercell of 72 atoms whose images lie 9.8 Å apart. There, at one mean-value k-point, away from Γ, VASP relaxed twelve defect structures with PBEsol, and then, with r²SCAN, the best at each charge that the defect held. A relaxation stops, often at its first step in the second functional, once it is predicted to gain under 4 meV more in the first or 8 meV in the second, and that gain is counted. One that runs out of steps may have up to 50 meV left. The size correction (after Kumagai and Oba) uses a static permittivity of 10.8 to 11.2 by axis.", "Only its likeliest places were calculated, so a lower one may have been missed. Only the nearest neighbours are listed, so longer bonds may be left out.", "A shallow level's depth isn't the hybrid's own, since the model takes its mass and permittivity from the study in r²SCAN."], "caution": "Some of these results are doubtful; see the notes after them.", "structure": {"cell": {"a": 3.267, "c": 10.718}, "sites": [["In", "1a", 0, 0, 0], ["Ga", "1a", 0, 0, 0.4997], ["Ga", "1b", "1/3", "2/3", 0.2605], ["Ga", "1b", "1/3", "2/3", 0.7387], ["N", "1a", 0, 0, 0.2031], ["N", "1a", 0, 0, 0.6814], ["N", "1b", "1/3", "2/3", 0.4422], ["N", "1b", "1/3", "2/3", 0.9181]], "relaxed_in": "r²SCAN", "starting_structure": "a calculated one from the Alexandria database"}, "values": {"host_band_gap_eV": 1.86, "stable_charges": [1, 0], "transition_levels": [{"charges": "+1/0", "above_valence_band_eV": 1.84, "below_conduction_band_eV": 0.02, "kind": "shallow donor"}]}, "ground_state": {"method": "r²SCAN", "program": "our DFT code", "energy_above_hull_meV_per_atom": 64, "magnetic_order": "none"}, "notes_on_the_results": {"notes": ["VASP then ran HSE06 on two of the defect's structures and on the perfect cell, with the atoms held. Those are the states that were stable in r²SCAN or might become so, and the hybrid hasn't tested any other charge. The valence-band top is the perfect cell's highest level, moved by r²SCAN's step from its k-point to the true top, and the gap of 1.9 eV is HSE06's by our DFT code.", "As the Fermi level rises through the gap, the defect's charge goes from +1 to 0. (+1/0) is shallow: no deeper state of its electron was found, and a hydrogen-like model with a calculated band mass of 0.15 free-electron masses binds it by roughly 0.017 eV. No negative state was found to be stable in the gap.", "Counting from the valence-band top, the study from r²SCAN's energies, in the same gap, has (+1/0) shallow, about 0.017 eV from the conduction-band bottom by a hydrogen-like model.", "At a charge of +1, it has 1 N at 1.04 Å.", "In HSE06 some of the charge is in a band at a charge of 0, so that state is left out.", "These further numbers aren't settled. A state at a charge of 0 isn't counted, since some of the charge is in a band. If it is counted, then by HSE06's own states, at +1 and 0, (+1/0) lies 0.62 eV inside the conduction band. The energy of so spread an electron depends on the cell. At its one k-point, the perfect crystal's lowest empty level lies 1.05 eV above the conduction-band bottom, and the electron gains up to 0.15 eV by exchange with itself.", "The remaining notes are on the crystal's structure and ground state.", "At its size, the gap in r²SCAN is typically 20 to 40% too narrow, by our tests, and can be under half the real one."]}, "run_times": {"this_property": ["Our DFT code, r²SCAN single point (8 atoms, 144 k-points): 4 s on 4 vCPUs (AMD EPYC).", "Our DFT code, HSE06 single point (8 atoms, 192 k-points): 21 s on 16 vCPUs (AMD EPYC).", "Our DFT code, r²SCAN single point with band energies (8 atoms, 225 k-points, bands at 4 k-points): 5 s on 4 vCPUs (AMD EPYC).", "Our DFT code, r²SCAN DFPT Γ-point phonons, permittivity and Born charges with their ground state (8 atoms, 225 k-points, 972-point k-mesh for the density and further k-points of its own for the field's response): 68 s on 16 vCPUs (AMD EPYC).", "pydefect, finite-size charge corrections, 13 runs: 2 to 3 s each on 4 vCPUs (AMD EPYC), summing to 35 s.", "Its runs, timed or not, include those on the perfect crystal, and the semilocal search for the defect's structures."]}}